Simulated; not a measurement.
{"formula": "Co2Mn3O8", "space_group": "Pmn2_1", "property": "magnetic ground state among collinear orders", "method": {"name": "r²SCAN+U (U = 2.3 eV on Co and 1.7 eV on Mn)", "program": "dft", "known_error": "On oxides and halides with a U in our tests, it told rightly whether a magnet has a net moment or is an antiferromagnet in 158 of 184, missed measured ordered moments by 0.3 μB on average, and gave an order to 10 of 11 that really have none. Its competing phases and elements may have used one too. Put on one zero, their energies agreed within 0.13 meV per atom in nine of ten, but about one magnetic run in fifty ended in another state."}, "notes": ["The moments are spins alone, and a site's is that within a sphere whose radius is about 0.4 of its atom's shortest bond.", "A label such as Co1 counts that element's sites, in the structure's order.", "In our tests on oxides, the gap in r²SCAN with a U missed measured ones by 0.5 eV on average, and was about as often too wide as too narrow."], "caution": "Some of these results are doubtful; see the notes after them.", "structure": {"cell": {"a": 5.745, "b": 4.915, "c": 9.324}, "sites": [["Co", "2a", 0, 0.1712, 0], ["Co", "2a", 0, 0.173, 0.3958], ["Mn", "2a", 0, 0.8235, 0.6826], ["Mn", "4b", 0.2405, 0.6667, 0.1846], ["O", "2a", 0, 0.1582, 0.7901], ["O", "2a", 0, 0.493, 0.5771], ["O", "2a", 0, 0.5411, 0.0706], ["O", "2a", 0, 0.8099, 0.2929], ["O", "4b", 0.2216, 0.016, 0.5657], ["O", "4b", 0.237, 0.655, 0.7881]], "relaxed_in": "r²SCAN+U (U = 2.3 eV on Co and 1.7 eV on Mn)", "starting_structure": "a measured one from the Crystallography Open Database"}, "values": {"magnetic_order": "ferrimagnetic", "kind_of_order_is_decided_in_this_method": true, "net_moment_μB_per_formula_unit": 3.0, "magnetisation_T": 0.27, "site_moments_μB": {"Co1": -2.49, "Co2": -2.57, "Mn1": 2.58, "Mn2": 2.55, "O1": -0.07, "O2": -0.04, "O3": -0.05, "O5": -0.09}, "list_of_orders": [{"order": "the ground state's order (spins opposed in none of the Mn1–Mn2 pairs at 2.84 Å, all of the Co2–Mn2 pairs at 3.15 Å, all of the Co1–Mn2 pairs at 3.30 Å, all at 3.41 Å and all of the Co2–Mn1 pairs at 4.14 Å)", "energy_meV_per_magnetic_atom": -40}, {"order": "spins opposed in none of the Mn1–Mn2 pairs at 2.84 Å, none of the Co2–Mn2 pairs at 3.15 Å, all of the Co1–Mn2 pairs at 3.30 Å, none at 3.41 Å and none of the Co2–Mn1 pairs at 4.14 Å", "energy_meV_per_magnetic_atom": -38}, {"order": "spins opposed in none of the Mn1–Mn2 pairs at 2.84 Å, half of the Co2–Mn2 pairs at 3.15 Å, all of the Co1–Mn2 pairs at 3.30 Å, all at 3.41 Å and half of the Co2–Mn1 pairs at 4.14 Å", "energy_meV_per_magnetic_atom": -36}, {"order": "parallel spins", "energy_meV_per_magnetic_atom": 0}]}, "ground_state": {"method": "r²SCAN+U", "program": "dft", "energy_above_hull_meV_per_atom": 0}, "notes_on_the_results": {"notes": ["By their coarse meshes of k-points, the list's energies can be several meV off.", "Spins are parallel out to 2.98 Å, and opposed in all of the Co2–Mn2 pairs at 3.18 Å and in all of the Co2–Mn1 pairs at 3.18 Å. The pairs that O bridges at over 140° are Co–O–Mn at 4.17 Å (164°), all opposed.", "This is the lowest state found from 84 collinear starts. The list's distances and energies, per Co or Mn atom, are from rougher runs with fewer k-points, on the structure relaxed from parallel spins. With the two compared states relaxed and with the full k-points, this state lies 43 meV per Co or Mn atom below parallel spins. The list leaves out further states, from −33 up.", "The electrons with a U may settle in several states, and this is the lowest that a search found in this cell."]}}